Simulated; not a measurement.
{"formula": "Y4Ru3Au", "space_group": "P4/mmm", "property": "relaxed structure and formation energy", "method": {"name": "r²SCAN", "program": "dft", "known_error": "On alloys and other crystals with few anions or none in our tests, it missed measured formation enthalpies by 0.05 eV per atom and volumes by 1.5% on average. Its competing phases and elements may have used any of our builds. Put on one zero, their energies agreed within 0.13 meV per atom in nine of ten, but about one magnetic run in fifty ended in another state."}, "notes": ["A learned potential took the relaxation's first steps, and DFT finished it. No distortion of lower symmetry was looked for, except any that an order of spins or orbitals brings, so the crystal may be unstable against one.", "The values with spin–orbit coupling rest on a further run, with no atom moved. All the others leave it out.", "The hull is built from a list of measured and predicted phases of these elements, in the same method. Most of those were relaxed by a learned potential and then loosely by DFT, which in a few left the potential's cell as it was.", "In our tests the cohesive energies of 22 transition metals missed by 0.4 eV per atom on average, and a compound carries its elements' errors in proportion.", "The states at the Fermi level are averaged over about 0.1 eV.", "A label such as Ru1 counts that element's sites, in the structure's order.", "The formation energy is relative to hcp Y (ferromagnetic in r²SCAN, unlike the real metal; the moments lower that metal by about 40 meV per Y atom), hcp Ru and fcc Au."], "caution": "Some of these results are doubtful; see the notes after them.", "values": {"formation_energy_eV_per_atom": -0.479, "energy_above_hull_meV_per_atom": 19, "cohesive_energy_eV_per_atom": 5.33, "band_gap_eV": 0.0, "states_at_fermi_level_per_eV_per_atom": 0.46, "unenhanced_sommerfeld_coefficient_mJ_per_K2_per_mol_of_atoms": 1.08, "density_g_per_cm3": 8.74, "volume_Å3_per_atom": 20.33, "magnetic_order": "none", "list_of_orders": [{"order": "spins opposed in all of the Ru2–Ru2 pairs at 4.86 Å and all at 6.89 Å (0.3 μB on Ru)", "energy_meV_per_magnetic_atom": -2.6}, {"order": "spins opposed in all of the Ru2–Ru2 pairs at 4.86 Å and none at 6.89 Å (0.2 μB on Ru)", "energy_meV_per_magnetic_atom": -2.2}, {"order": "no moments", "energy_meV_per_magnetic_atom": 0}], "formation_energy_with_spin_orbit_eV_per_atom": -0.484, "band_gap_with_spin_orbit_eV": 0.0, "states_at_fermi_level_with_spin_orbit_per_eV_per_atom": 0.47, "dimensions_of_bonding": 3, "is_polar": false, "nearest_neighbours_Å": {"Y–Ru": 2.95, "Y–Au": 3.01}, "neighbours": {"Y": "6 Ru (4 at 2.95 and 2 at 3.01 Å), 2 Au at 3.01 Å and 6 Y (1 at 3.33, 4 at 3.43 and 1 at 3.56 Å)", "Ru1": "8 Y at 2.95 Å and 6 Ru (4 at 3.43 and 2 at 3.45 Å)", "Ru2": "8 Y at 3.01 Å, 4 Au at 3.43 Å and 2 Ru at 3.45 Å", "Ru3": "8 Y at 2.95 Å, 4 Ru at 3.43 Å and 2 Au at 3.45 Å", "Au": "8 Y at 3.01 Å and 6 Ru (4 at 3.43 and 2 at 3.45 Å)"}, "lowest_mixture_of_other_formulas": [{"formula": "Y2RuAu", "space_group": "P4/mmm", "share_of_atoms": 0.5, "formation_energy_eV_per_atom": -0.671, "structure_is_from": "Alexandria"}, {"formula": "Y3Ru2", "space_group": "I4/mmm", "share_of_atoms": 0.312, "formation_energy_eV_per_atom": -0.331, "structure_is_by_analogy": true}, {"formula": "YRu2", "space_group": "P6_3/mmc", "share_of_atoms": 0.188, "formation_energy_eV_per_atom": -0.314, "structure_is_from": "the Materials Project"}], "energy_above_that_mixture_meV_per_atom": 19}, "structure": {"cell": {"a": 4.857, "c": 6.895}, "sites": [["Y", "4i", 0, 0.5, 0.2418], ["Ru", "1a", 0, 0, 0], ["Ru", "1b", 0, 0, 0.5], ["Ru", "1c", 0.5, 0.5, 0], ["Au", "1d", 0.5, 0.5, 0.5]], "relaxed_in": "r²SCAN", "before_relaxation": {"source": "a calculated one from the Alexandria database", "space_group": "P4/mmm", "cell": {"a": 4.879, "c": 6.95}, "sites": [["Y", "4i", 0, 0.5, 0.2411], ["Ru", "1a", 0, 0, 0], ["Ru", "1b", 0, 0, 0.5], ["Ru", "1c", 0.5, 0.5, 0], ["Au", "1d", 0.5, 0.5, 0.5]]}}, "notes_on_the_results": {"notes": ["Another structure of this formula, one built by analogy with a form of Y₄AuZn₃, in space group P4/mmm too but with its atoms arranged differently, lies 14 meV per atom below the crystal. That structure has a formation energy of −0.493 eV per atom and 20.4 Å³ per atom, and is listed with 8 atoms in its primitive cell. On its own mesh of k-points, that structure's gap is zero in r²SCAN.", "This is the lowest state found from eight collinear starts. The list's distances and energies, per magnetic atom, are from rougher runs with fewer k-points, on the structure relaxed from parallel spins. With the two compared states relaxed and with the full k-points, the lowest of them loses its moments. The atoms that count as magnetic here are 1/3 of the Ru."]}, "run_times": {"relaxation_and_ground_state": ["The learned potential PET-MAD, first guess at the structure, which DFT may not use (8 atoms): 9 s on 4 vCPUs (Intel Xeon).", "r²SCAN single point, 12 runs: from 8 s (8 atoms, 200 k-points, light settings) to 51 s (16 atoms, 100 k-points, spin-polarised, light settings) on 4 vCPUs (Intel Xeon), summing to 4.3 min.", "r²SCAN single point, 4 runs (16 atoms, spin-polarised): from 16 s (96 k-points, light settings) to 44 s (245 k-points) on 16 vCPUs, summing to 1.7 min.", "r²SCAN relaxation (8 atoms, 256 k-points, 5 steps): 21 s on 4 vCPUs (Intel Xeon).", "r²SCAN single point with band energies (8 atoms, 256 k-points, bands at 149 k-points): 20 s on 4 vCPUs (Intel Xeon).", "r²SCAN single point with density of states (8 atoms, 108 k-points, 864-point k-mesh for the density of states): 14 s on 4 vCPUs (Intel Xeon).", "r²SCAN+SOC single point with density of states (8 atoms, 108 k-points, 864-point k-mesh for the density of states): 28 s on 16 vCPUs (Intel Xeon).", "Together these used 56 vCPU-minutes."]}}